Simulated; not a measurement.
{"formula": "Zr2TeS3", "space_group": "C2/m", "property": "electronic permittivity and Born charges", "method": {"name": "HSE06 perturbation theory, with the ions held, on the structure from r²SCAN+rVV10", "program": "dft", "known_error": "In our tests of HSE06 on 19 crystals without moments, the electronic permittivity was typically 2% from the measured one, and at worst 35% too low."}, "notes": ["The structure's stability wasn't tested in HSE06.", "The values leave out spin–orbit coupling."], "caution": "Some of these results are doubtful; see the notes after them.", "structure": {"cell": {"a": 14.169, "b": 3.753, "c": 12.967, "beta": 117.4}, "sites": [["Zr", "4i", 0.2526, 0, 0.1232], ["Zr", "4i", 0.2458, 0, 0.6203], ["Te", "4i", 0.1009, 0, 0.2159], ["S", "4i", 0.139, 0, 0.7347], ["S", "4i", 0.3622, 0, 0.5125], ["S", "4i", 0.3618, 0, 0.014]], "relaxed_in": "r²SCAN+rVV10", "starting_structure": "a calculated one from the Alexandria database"}, "values": {"electronic_permittivity": null, "refractive_index": null, "principal_refractive_indices": null, "birefringence": null, "reflectance_below_the_gap": null, "electronic_polarisability_Å3_per_formula_unit": null, "electronic_permittivity_tensor": null, "born_charges_e": null}, "ground_state": {"method": "r²SCAN+rVV10", "program": "dft", "energy_above_hull_meV_per_atom": 12, "magnetic_order": "none"}, "notes_on_the_results": {"notes": ["The numbers that follow are only as calculated, and are too unsure to count as results. The response to a field didn't converge with the k-points of our usual mesh, and no finer one was run.", "Electronic permittivity ε∞, with the ions held: 11.44 along b, and from 5.28 to 10.45 in the plane of a and c, with a mean of 9.06. Well below the gap and above the vibrations, the mean gives a refractive index of 3.009, and the birefringence is 1.085. Light that passes straight through the layers has indices of 3.232 and 3.383, which differ by 0.151.", "Born charges in e, as means over directions: Zr1 +5.05 (principal values +1.83, +6.17 and +7.14), Zr2 +5.33 (principal values +1.40, +6.82 and +7.77), Te −2.20 (principal values −3.32, −2.92 and −0.36), S1 −2.60 (principal values −3.47, −3.22 and −1.09), S2 −2.87 (principal values −4.08, −3.75 and −0.78), S3 −2.71 (principal values −3.78, −3.32 and −1.03).", "Where the gap without exact exchange is narrow or closed, as it is here, HSE06's electronic permittivity can be far off.", "The remaining notes are on the crystal's structure and ground state.", "In r²SCAN+rVV10, a gap as narrow as this crystal's is often half the real one, or less."]}, "run_times": {"this_property": ["HSE06 single point (12 atoms, 36 k-points): 14 s on 16 vCPUs (Intel Xeon).", "HSE06 DFPT permittivity and Born charges with their ground state (12 atoms, 36 k-points): 9.4 min on 32 vCPUs (AMD EPYC).", "Together these used 5.1 vCPU-hours."]}}